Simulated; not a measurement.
{"formula": "ZnTiO3", "space_group": "R-3", "property": "point defect", "of": {"defect": "Cl on O's site"}, "method": {"name": "HSE06 supercell at one k-point, with the atoms relaxed from where r²SCAN left them after a search in PBEsol, and corrected for its size, with r²SCAN's changes of energy in a larger supercell of 190 atoms", "program": "VASP 6.6.1, with our DFT code for the band gap and the permittivities, and pydefect 0.10.1 for the correction", "known_error": "Twenty donors' levels were 0.13 eV from measured ones on average, but the eight deeper than 0.1 eV were 0.3 off and the worst 1.2; those tests had no larger supercell and no relaxation in the hybrid."}, "notes": ["Charges from +1 to −1 were calculated, in a supercell of 80 atoms whose images lie 10.1 Å apart. There, at one mean-value k-point, away from Γ, VASP relaxed 14 defect structures with PBEsol, and then, with r²SCAN, the best at each charge that the defect held. A relaxation stops, often at its first step in the second functional, once it is predicted to gain under 4 meV more in the first or 8 meV in the second, and that gain is counted. One that runs out of steps may have up to 50 meV left. The size correction (after Kumagai and Oba) uses a static permittivity of 20 to 26 by axis.", "Only the nearest neighbours are listed, so longer bonds may be left out.", "In such a compound of Ti, HSE06's gap may be too wide as well as too narrow, and the levels' depths err with it.", "The remaining notes are on the crystal's structure and ground state.", "In a wide-gap oxide of Ti, V, Nb, Ta, Mo or W, the gap in r²SCAN is typically 0 to 15% below the measured edge of absorption, by our tests."], "caution": "Some of these results are doubtful; see the notes after them.", "structure": {"cell": {"a": 5.071, "c": 13.874}, "sites": [["Zn", "6c", 0, 0, 0.1395], ["Ti", "6c", 0, 0, 0.3542], ["O", "18f", 0.0163, 0.3702, 0.9209]], "relaxed_in": "r²SCAN", "starting_structure": "a calculated one from the Materials Project"}, "values": {"host_band_gap_eV": 4.88, "stable_charges": [1, 0], "further_charges_may_be_stable": true, "transition_levels": [{"charges": "+1/0", "above_valence_band_eV": 3.93, "below_conduction_band_eV": 0.95}], "capture_of_a_carrier": {"charge_before": 0, "captures": "hole", "zero_phonon_line_eV": 3.93, "relaxation_energy_eV": 1.03, "mean_phonon_energy_meV": 69, "huang_rhys_factor": 15.0, "classical_barrier_to_nonradiative_capture_eV": 2.02, "emission_peak_if_radiative_eV": 2.89, "emission_width_at_300_K_eV": 0.67}}, "ground_state": {"method": "r²SCAN", "program": "our DFT code", "energy_above_hull_meV_per_atom": 9, "magnetic_order": "none"}, "notes_on_the_results": {"notes": ["VASP then relaxed the perfect cell and three of the defect's structures in HSE06, on the same lattice. The perfect cell's atoms moved by up to 0.02 Å, which gained 0.14 eV, and the defect's structures were given the same moves beforehand. The valence-band top is the perfect cell's highest level, moved by r²SCAN's step from its k-point to the true top. The gap of 4.88 eV is HSE06's by our DFT code on r²SCAN's structure, plus the 0.11 eV by which relaxing widened it at the cell's k-point.", "With r²SCAN, VASP also relaxed the states that are stable or nearly so in a larger supercell, of 190 atoms whose images lie 13.6 Å apart, and corrected them likewise. That changed their energies by −0.04 eV at +1 and −0.03 eV at 0. HSE06 wasn't run in that cell, and its energies at those charges are given the same changes.", "As the Fermi level rises through the gap, the defect's charge goes from +1 to 0. (+1/0) lies 3.93 eV above the valence-band top and 0.95 eV below the conduction-band bottom. No negative state was found to be stable in the gap (but no starting structure put a second electron into the first one's distortion).", "Counting from the valence-band top, the study from r²SCAN's energies, in HSE06's gap of 4.77 eV on r²SCAN's structure, has (+1/0) at 3.85 eV. That study's energy at a charge of 0 isn't plain r²SCAN's, whose self-interaction tends to spread a carrier. The trapped electron's energy is taken from its orbital, as calculated in the same structure without that carrier.", "At a charge of +1, it has 2 Zn at 2.24 to 2.38 Å and 2 Ti at 2.36 to 2.47 Å, where O had 2 Ti at 1.86 to 2.08 Å and 2 Zn at 2.03 to 2.24 Å, and lies 0.3 Å off the site. At a charge of 0, with one unpaired electron and 91% of the atoms' spin on two Ti, it has 2 Zn at 2.24 to 2.38 Å and 2 Ti at 2.34 to 2.46 Å, where O had 2 Ti at 1.86 to 2.08 Å and 2 Zn at 2.03 to 2.24 Å, and lies 0.3 Å off the site.", "The defect's own relaxation in HSE06 gained 0.01 eV at +1 and 0.02 eV at 0. With self-interaction taken out, the study in r²SCAN traps an electron 0.92 eV from the conduction-band bottom, at a charge of 0. Methods can differ by half an eV or more on such a carrier, even on one structure.", "At a charge of 0 the defect can capture a hole from the valence-band top, which frees 3.93 eV. The atoms then move, by 1.9 amu^½ Å in mass-weighted distance, and give 1.03 eV to phonons, so the emission peaks at 2.89 eV. Of that relaxation, 0.31 eV is the correction for the cell's size, mostly for the ions' polarisation beyond it. The motion and its forces are only those within the cell. By the forces that set off that motion, the phonons' mean energy is 69 meV, and so the Huang–Rhys factor is 15. That makes the band 0.63 eV wide at half its height in the cold, and 0.67 eV at 300 K. The two states' parabolas cross 2.0 eV up, which is the classical barrier to capture without light. Any error in HSE06's gap passes into these energies. Stiff modes rule the phonons' mean energy, so the Huang–Rhys factor is a lower bound. In our one test, HSE06 put the emission of C in GaN 0.6 eV too low.", "At a charge of −1 the extra electrons spread widely from each of the search's usual starting structures that settled in PBEsol, whose conduction band lies too low. A DX centre isn't ruled out.", "The remaining notes are on the crystal's structure and ground state.", "Only estimates put some other structures of this formula higher, so one may still be lower. They rest partly on a stored DFT result in our DFT code's r²SCAN, and partly on structures that a learned potential relaxed, and DFT didn't."]}, "run_times": {"this_property": ["Our DFT code, r²SCAN single point (10 atoms, 98 k-points): 4 s on 4 vCPUs (AMD EPYC 9R14).", "Our DFT code, HSE06 single point with band energies (10 atoms, 4×4×4 k-mesh, bands at 4 k-points): 33 s on 16 vCPUs (AMD EPYC).", "Our DFT code, r²SCAN single point with band energies (10 atoms, 6×6×6 k-mesh, bands at 4 k-points): 7 s on 4 vCPUs (AMD EPYC).", "Our DFT code, r²SCAN DFPT Γ-point phonons, permittivity and Born charges with their ground state (10 atoms, 98 k-points, further k-points of its own for the field's response): 13 s on 16 vCPUs (AMD EPYC).", "pydefect, finite-size charge corrections, 22 runs: 2 to 5 s each on 4 vCPUs, summing to 54 s.", "Its runs, timed or not, include those on the perfect crystal, and the semilocal search for the defect's structures."]}}